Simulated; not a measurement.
{"material": "amorphous SiO₂/largely crystalline HfO₂ with an oxide layer of 50% Gd and 50% P", "family": "dipole layers between amorphous silica and largely crystalline hafnia", "design": {"dopant": "P", "codopant": "Gd", "share": 50}, "added_cations_1e14_per_cm2": {"Gd": 3.63, "P": 3.63}, "method": "Learned potentials made this structure. NEP89 quenched the two films, and PET-MAD relaxed them, and then, with every mass set to 25 u, melted the middle of the stack at 5000 K, held it at 3200 K for 4.5 ps, cooled it to 1400 K in 9 ps and then to 100 K, and relaxed it. r²SCAN in VASP at 420 eV (PAW, Γ point, dipole correction) then relaxed it for up to 12 steps, towards 0.12 eV/Å. Atoms tagged 0 stayed where the potentials put them, and those tagged 2 moved as one body. A threshold shift is the vacuum step of a blank, which is the same stack with a layer of HfO₂, less this stack's. The learned potential is poor for open 4f shells, so it melted Y in place of Gd, and only the DFT relaxation tells the two apart. There Gd is trivalent, with its 4f electrons held in the core, so their levels are left out of the gap. In trials with P alone, no chain of bonds joined the silica to the hafnia in 3 of 16 cells. The shift of such a cell is that of two separate faces with the oxide between them, and not of a bonded gate stack. Our DFT code has no PAW file of Eu, Gd or Yb with 4f in the core, so VASP calculated these cells. The undoped ones are our DFT code's.", "check_against_measurements": "This method missed its check: for six elements, differences between mean shifts were 0.32 V off, where 0.25 was allowed and predicting no change gives 0.44. That supports a large change's direction, and not its size. The other quantities are unchecked. Measured with Gd alone, in other stacks: about −0.35 V from a cap of unknown dose, though +0.11 V without the gate's silicon overlayer (Caraveo-Frescas et al., Applied Physics Letters, 2012). No measured shift was compared for P.", "limits": "There is no silicon channel, gate metal or fixed charge, and the layer was put at the interface by hand. The potentials have no explicit long-range electrostatics. PET-MAD's energies favour large dipoles more than r²SCAN's do, so it probably exaggerates differences between layers. The slab's free faces can set its gap. The melt's height is fixed by an assumed volume for each oxide, which the added thickness mostly repeats.", "note": "This is one small glass. Its step scatters from glass to glass by 0.6 to 1.2 V, depending on the layer, so only the mean of many is a prediction. A state's shares are of its weight inside VASP's PAW spheres, and another division would give other shares.", "zero_of_the_shifts": "The blank only adds HfO₂ to HfO₂, which should shift nothing, yet its vacuum step lies 0.26 ± 0.05 V from that of the stack with no layer, for an unknown cause. So the zero of these shifts is unsure by about that much, and those from the blank were mostly more negative than the measured ones.", "threshold_shift_of_all_cells_V": {"mean": -0.364, "standard_error": 0.089, "cells": 127, "mean_from_the_stack_with_no_layer": -0.092}, "r2SCAN": {"vacuum_step_hafnia_less_silica_eV": -2.037, "slab_gap_eV": 3.646, "highest_filled_state_shares": {"Si": 0.01, "O": 0.98, "Hf": 0.0, "Gd": 0.01, "P": 0.0}, "lowest_empty_state_shares": {"Si": 0.0, "O": 0.14, "Hf": 0.86, "Gd": 0.0, "P": 0.0}, "threshold_shift_V": 0.411, "largest_force_left_eV_per_angstrom": 0.219, "dopants": {"Gd": {"effective_coordination_number": 5.3, "oxygen_bond_angstrom": 2.273, "share_of_its_oxygens_on_Si": 0.21, "share_of_its_oxygens_on_Hf": 0.58}, "P": {"effective_coordination_number": 3.96, "oxygen_bond_angstrom": 1.537, "share_of_its_oxygens_on_Si": 0.12, "share_of_its_oxygens_on_Hf": 0.62}}, "Si_O_Si_bridges": 45, "oxygens_on_one_Si": 6, "O_O_bonds": 0}, "structure_from_the_learned_potentials": {"cell_angstrom": [10.5, 10.5, 30.0], "elements": "Si Si O O Si O O Si O Si Si Si O O O O Si Si O O O O Si O O O O O Si O Si O O O O O Si O Si O Si O O O O O O O O O Si O Si Si Si Si O Si O O O O O Si Si O O O O O O Si O O O O O O Hf O O O O O Hf O O Hf O Hf O O Hf O O O Hf Hf O Hf Hf O O Hf O O O O Hf Hf O Hf Hf Hf O O O O Hf O O O O O O O Hf O Hf Hf O O Hf O O O O Hf Hf Hf O Hf O O O O O Gd O P O O O P O Gd P P O O O O Gd O O Gd O O", "tags": "100111101110010111010010101001011010100111000111111010001110000100111010112212212112222221111121121222211212222121211112221111112122212121211122111111111111111111111111", "positions_angstrom": [[7.214, 5.27, 13.446], [10.06, 7.42, 6.398], [2.42, 7.739, 7.536], [3.714, 8.18, 9.861], [0.338, 10.336, 13.954], [0.635, 3.475, 9.538], [6.259, 5.779, 10.075], [6.4, 3.985, 6.944], [5.903, 0.138, 11.026], [2.232, 1.516, 12.132], [8.262, 2.313, 11.364], [7.18, 6.887, 6.092], [9.618, 8.591, 7.45], [3.823, 1.295, 12.287], [2.889, 2.609, 8.46], [0.65, 9.321, 9.852], [0.544, 3.614, 11.15], [7.501, 4.81, 9.657], [6.654, 5.325, 6.002], [0.291, 5.149, 11.573], [2.307, 5.9, 5.741], [6.117, 7.909, 5.361], [5.093, 5.319, 11.125], [0.992, 3.598, 6.934], [4.216, 4.295, 10.138], [8.722, 7.001, 5.532], [9.854, 7.571, 11.19], [6.251, 1.048, 8.508], [8.091, 9.01, 7.814], [5.861, 4.945, 12.541], [3.432, 8.661, 8.386], [1.904, 0.772, 10.731], [1.425, 0.991, 13.452], [0.709, 1.144, 8.382], [7.481, 3.571, 10.69], [4.889, 4.062, 7.514], [9.46, 6.04, 11.297], [2.571, 5.163, 8.215], [4.986, 8.916, 5.986], [1.914, 7.968, 11.769], [1.513, 0.085, 9.32], [0.025, 9.604, 12.537], [0.806, 8.001, 5.494], [0.138, 6.085, 7.159], [6.625, 2.439, 6.363], [7.573, 1.767, 12.664], [8.246, 1.171, 10.217], [8.351, 5.839, 12.439], [9.434, 0.285, 14.637], [8.876, 5.618, 9.845], [3.485, 7.929, 11.428], [2.778, 10.134, 8.379], [0.506, 8.655, 11.34], [1.266, 2.675, 8.269], [3.678, 4.028, 8.58], [6.469, 0.862, 6.883], [4.095, 6.472, 11.676], [4.892, 0.083, 12.296], [1.878, 3.081, 11.904], [7.447, 4.266, 8.143], [7.717, 10.283, 6.827], [4.834, 8.659, 7.592], [3.55, 8.438, 5.299], [6.96, 0.31, 9.795], [1.484, 5.181, 6.989], [7.299, 7.582, 7.577], [9.114, 1.77, 16.851], [7.626, 9.408, 9.308], [0.933, 9.433, 15.16], [5.354, 0.035, 5.958], [4.213, 9.109, 12.266], [2.321, 7.546, 5.921], [1.832, 7.317, 17.138], [5.022, 6.858, 15.791], [3.732, 4.393, 24.65], [6.177, 7.888, 24.697], [4.757, 4.086, 17.516], [6.497, 6.136, 22.885], [7.614, 0.888, 23.165], [2.704, 6.025, 19.274], [3.776, 6.132, 22.689], [5.222, 0.914, 21.236], [0.272, 9.294, 18.513], [9.031, 9.635, 22.688], [7.614, 4.387, 23.171], [8.985, 7.888, 24.646], [3.731, 0.888, 24.64], [2.366, 7.885, 23.167], [6.172, 0.883, 24.69], [1.475, 7.832, 19.251], [2.786, 0.885, 20.998], [6.886, 5.428, 16.771], [6.776, 7.966, 19.211], [7.679, 4.041, 14.316], [8.979, 0.89, 24.642], [7.94, 7.95, 20.959], [1.486, 4.323, 19.406], [10.279, 6.135, 24.274], [7.78, 6.172, 19.147], [2.366, 4.387, 23.171], [5.03, 9.634, 24.269], [6.496, 2.638, 22.883], [1.251, 9.636, 22.887], [3.198, 2.799, 16.909], [7.091, 6.585, 14.53], [6.176, 4.383, 24.701], [10.478, 7.793, 20.663], [9.024, 2.641, 22.689], [5.028, 6.134, 24.277], [2.362, 0.888, 23.169], [3.775, 2.644, 22.69], [9.173, 6.072, 20.583], [7.617, 7.885, 23.171], [3.967, 2.639, 20.629], [1.246, 6.135, 22.88], [2.67, 7.932, 21.042], [5.16, 4.45, 20.391], [7.046, 7.937, 16.804], [9.245, 2.721, 20.563], [8.983, 4.393, 24.647], [3.778, 9.633, 22.684], [1.245, 2.636, 22.88], [10.093, 0.924, 20.629], [2.079, 1.28, 16.891], [2.645, 4.254, 21.087], [10.478, 4.349, 20.776], [9.479, 9.563, 20.287], [3.036, 9.146, 18.852], [10.278, 9.635, 24.276], [6.364, 4.589, 18.625], [0.927, 7.884, 24.697], [0.922, 0.888, 24.698], [5.028, 2.636, 24.276], [4.499, 1.939, 15.503], [0.926, 4.384, 24.697], [7.944, 4.357, 21.075], [3.735, 7.886, 24.639], [3.9, 9.657, 20.593], [10.276, 2.636, 24.274], [0.258, 5.999, 16.804], [4.358, 9.962, 15.906], [4.206, 6.24, 20.628], [6.502, 9.634, 22.877], [9.025, 6.138, 22.688], [2.008, 4.513, 16.905], [5.251, 7.99, 20.693], [9.81, 2.71, 11.674], [3.703, 6.055, 17.21], [8.223, 9.346, 18.74], [9.381, 3.028, 17.613], [5.737, 2.169, 19.252], [0.145, 5.98, 18.799], [8.189, 3.328, 18.623], [6.192, 0.924, 20.03], [5.528, 0.248, 13.806], [9.148, 9.387, 16.618], [6.537, 6.706, 15.987], [5.218, 0.567, 15.329], [5.792, 10.105, 19.331], [5.29, 6.46, 18.746], [9.646, 7.368, 16.191], [6.623, 0.676, 15.923], [2.358, 9.721, 16.73], [0.026, 2.896, 18.677], [7.613, 1.027, 20.621], [7.999, 1.975, 14.692], [9.653, 4.229, 16.712], [2.854, 2.865, 18.962]]}, "structure_after_r2SCAN": {"cell_angstrom": [10.5, 10.5, 30.0], "elements": "Si Si O O Si O O Si O Si Si Si O O O O Si Si O O O O Si O O O O O Si O Si O O O O O Si O Si O Si O O O O O O O O O Si O Si Si Si Si O Si O O O O O Si Si O O O O O O Si O O O O O O Hf O O O O O Hf O O Hf O Hf O O Hf O O O Hf Hf O Hf Hf O O Hf O O O O Hf Hf O Hf Hf Hf O O O O Hf O O O O O O O Hf O Hf Hf O O Hf O O O O Hf Hf Hf O Hf O O O O O Gd O P O O O P O Gd P P O O O O Gd O O Gd O O", "tags": "100111101110010111010010101001011010100111000111111010001110000100111010112212212112222221111121121222211212222121211112221111112122212121211122111111111111111111111111", "positions_angstrom": [[7.285, 5.249, 13.317], [10.06, 7.42, 6.398], [2.42, 7.739, 7.536], [3.714, 8.193, 9.865], [0.216, 10.431, 13.791], [0.642, 3.455, 9.548], [6.283, 5.825, 10.041], [6.4, 3.985, 6.944], [5.908, 0.102, 10.99], [2.284, 1.491, 12.108], [8.265, 2.351, 11.299], [7.18, 6.887, 6.092], [9.618, 8.591, 7.45], [3.868, 1.255, 12.352], [2.889, 2.609, 8.46], [0.676, 9.306, 9.796], [0.568, 3.585, 11.154], [7.536, 4.87, 9.614], [6.654, 5.325, 6.002], [0.358, 5.141, 11.526], [2.307, 5.9, 5.741], [6.117, 7.909, 5.361], [5.115, 5.341, 11.08], [0.992, 3.598, 6.934], [4.239, 4.302, 10.124], [8.722, 7.001, 5.532], [9.897, 7.556, 11.17], [6.251, 1.048, 8.508], [8.091, 9.01, 7.814], [5.889, 4.956, 12.483], [3.432, 8.661, 8.386], [1.967, 0.752, 10.709], [1.434, 0.97, 13.394], [0.709, 1.144, 8.382], [7.542, 3.632, 10.636], [4.889, 4.062, 7.514], [9.535, 6.022, 11.193], [2.571, 5.163, 8.215], [4.986, 8.916, 5.986], [1.922, 7.997, 11.778], [1.523, 0.087, 9.299], [-0.008, 9.672, 12.386], [0.806, 8.001, 5.494], [0.138, 6.085, 7.159], [6.625, 2.439, 6.363], [7.415, 1.852, 12.52], [8.27, 1.183, 10.182], [8.42, 5.749, 12.3], [9.27, 0.412, 14.316], [8.938, 5.653, 9.738], [3.493, 7.933, 11.426], [2.778, 10.134, 8.379], [0.524, 8.66, 11.278], [1.266, 2.675, 8.269], [3.678, 4.028, 8.58], [6.469, 0.862, 6.883], [4.101, 6.471, 11.656], [4.949, 0.046, 12.284], [1.912, 3.059, 11.905], [7.447, 4.266, 8.143], [7.717, 10.283, 6.827], [4.834, 8.659, 7.592], [3.55, 8.438, 5.299], [6.978, 0.31, 9.779], [1.484, 5.181, 6.989], [7.299, 7.582, 7.577], [9.146, 1.761, 16.563], [7.648, 9.407, 9.312], [0.654, 9.51, 15.057], [5.354, 0.035, 5.958], [4.229, 9.093, 12.287], [2.321, 7.546, 5.921], [1.855, 7.312, 16.851], [5.179, 6.796, 15.44], [3.891, 4.36, 24.298], [6.336, 7.854, 24.346], [4.885, 4.12, 17.215], [6.656, 6.102, 22.534], [7.773, 0.854, 22.814], [2.819, 5.987, 18.987], [3.935, 6.099, 22.338], [5.359, 0.894, 20.895], [0.487, 9.336, 18.364], [9.19, 9.602, 22.337], [7.774, 4.353, 22.82], [9.144, 7.854, 24.294], [3.89, 0.855, 24.289], [2.524, 7.851, 22.815], [6.331, 0.849, 24.339], [1.59, 7.773, 18.986], [2.934, 0.845, 20.651], [7.021, 5.412, 16.533], [6.914, 7.95, 18.923], [7.685, 4.032, 14.226], [9.138, 0.856, 24.29], [8.089, 7.92, 20.65], [1.615, 4.282, 19.041], [10.438, 6.102, 23.923], [7.884, 6.149, 18.871], [2.525, 4.353, 22.82], [5.189, 9.6, 23.917], [6.655, 2.604, 22.531], [1.41, 9.602, 22.536], [3.36, 2.819, 16.642], [7.3, 6.61, 14.339], [6.335, 4.349, 24.349], [10.614, 7.731, 20.386], [9.183, 2.607, 22.337], [5.187, 6.1, 23.925], [2.521, 0.854, 22.818], [3.934, 2.61, 22.339], [9.322, 6.032, 20.244], [7.776, 7.852, 22.819], [4.098, 2.611, 20.296], [1.406, 6.101, 22.528], [2.823, 7.902, 20.722], [5.27, 4.428, 20.08], [7.086, 7.896, 16.612], [9.384, 2.692, 20.224], [9.142, 4.36, 24.295], [3.938, 9.6, 22.333], [1.404, 2.602, 22.528], [10.209, 0.905, 20.329], [2.175, 1.382, 16.424], [2.757, 4.17, 20.736], [10.61, 4.313, 20.418], [9.646, 9.53, 19.997], [3.187, 9.058, 18.543], [10.437, 9.601, 23.924], [6.489, 4.578, 18.349], [1.086, 7.85, 24.345], [1.08, 0.854, 24.347], [5.186, 2.602, 23.924], [4.891, 1.741, 15.557], [1.085, 4.35, 24.346], [8.081, 4.316, 20.741], [3.894, 7.853, 24.288], [4.05, 9.623, 20.253], [10.436, 2.603, 23.922], [0.302, 6.019, 16.502], [4.312, 9.776, 15.724], [4.343, 6.234, 20.293], [6.66, 9.601, 22.526], [9.184, 6.104, 22.337], [2.131, 4.493, 16.704], [5.394, 7.979, 20.393], [9.81, 2.712, 11.688], [3.789, 6.118, 16.888], [8.376, 9.309, 18.47], [9.492, 3.016, 17.294], [5.861, 2.15, 18.912], [0.255, 5.955, 18.505], [8.317, 3.344, 18.308], [6.322, 0.908, 19.691], [5.688, 0.157, 13.765], [8.965, 9.425, 16.242], [6.664, 6.673, 15.751], [5.349, 0.275, 15.314], [5.932, 10.088, 18.998], [5.408, 6.448, 18.463], [9.628, 7.346, 16.008], [6.746, 0.152, 15.917], [2.212, 9.783, 16.56], [0.143, 2.843, 18.338], [7.733, 1.02, 20.279], [7.688, 1.93, 14.576], [9.795, 4.206, 16.408], [2.992, 2.799, 18.623]]}, "run_times": ["melt and quench of 2 cells with the learned potential PET-MAD, 64 runs (168 atoms): 2,026 to 5,715 s each on 4 vCPUs (AMD EPYC, Intel Xeon).", "r²SCAN relaxation in VASP, 127 runs (168 atoms): 1,042 to 12,945 s each on 16 vCPUs (AMD EPYC, Intel Xeon).", "HSE06 single point in VASP, 4 runs (168 atoms): 2,112 to 3,821 s each on 16 vCPUs (AMD EPYC)."]}